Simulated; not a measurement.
{"formula": "SmYbS3", "space_group": "Cmcm", "property": "magnetic ground state among collinear orders", "method": {"name": "r²SCAN", "program": "our DFT code", "known_error": "On compounds of Ce, Yb and the actinides in our tests, it told rightly whether a magnet has a net moment or is an antiferromagnet in 29 of 41, and gave moments to 30 of 43 that have no magnetic order. Its competing phases and elements may have used any of our builds. Put on one zero, their energies agreed within 0.13 meV per atom in nine of ten, but about one magnetic run in fifty ended in another state."}, "notes": ["The moments are spins alone, and a site's is that within a sphere whose radius is about 0.4 of its atom's shortest bond.", "The values with spin–orbit coupling rest on a further run, with no atom moved and the spins started along c. All the others leave it out. That run, and the one without it on the same k-points, are VASP's in r²SCAN, since our DFT code can't add it with our PAW files that hold 4f electrons in the core. VASP's hold them there too.", "Sm is calculated as trivalent, with its 4f electrons held in the core, so their moment and levels are left out. Its PAW file is pslibrary's, regenerated with an added f projector that was set by agreement with VASP.", "r²SCAN binds trivalent Yb too weakly, by about 0.6 eV for each Yb atom beyond its usual error, and divalent YbCl₂ by 0.4, in our tests against measurement. It also puts Yb's filled 4f levels too high, which narrows the gap of a compound of divalent Yb or closes it.", "Beside the open 4f shell of trivalent Ce, Eu or Yb, the gap in r²SCAN usually opens at the 4f levels, and was 4 to 8 times too narrow in our tests on five oxides.", "The ground state's values with spin–orbit coupling are our DFT code's without it, plus the changes that VASP finds in r²SCAN, since our DFT code can't add it with our PAW files that hold 4f electrons in the core."], "caution": "Some of these results are doubtful; see the notes after them.", "structure": {"cell": {"a": 3.853, "b": 12.553, "c": 9.454}, "sites": [["Sm", "4c", 0, 0.252, 0.25], ["Yb", "4a", 0, 0, 0], ["S", "4c", 0, 0.9099, 0.25], ["S", "8f", 0, 0.3558, 0.5675]], "relaxed_in": "r²SCAN", "starting_structure": "a guess, made by putting other elements into another crystal's structure, and relaxing or resizing it with learned potentials"}, "values": {"magnetic_order_without_the_4f_moments_of_Sm": "antiferromagnetic", "kind_of_order_is_decided_in_this_method": true, "net_moment_without_the_4f_moments_of_Sm_μB_per_formula_unit": 0.0, "site_moments_without_the_4f_moments_of_Sm_μB": {"Yb": [0.72, -0.72]}, "with_spin_orbit": {"sizes_of_spin_moments_without_the_4f_moments_of_Sm_μB": {"Yb": 0.62}}, "without_it_on_the_same_k_points": {"sizes_of_spin_moments_without_the_4f_moments_of_Sm_μB": {"Yb": 0.72}}, "list_of_orders": [{"order": "spins opposed in all of the Yb–Yb pairs at 3.85 Å, half at 4.73 Å and half at 6.57 Å", "energy_meV_per_magnetic_atom": -16.8}, {"order": "the ground state's order (spins opposed in all of the Yb–Yb pairs at 3.85 Å, all at 4.73 Å and half at 6.57 Å)", "energy_meV_per_magnetic_atom": -16.7}, {"order": "spins opposed in all of the Yb–Yb pairs at 3.85 Å, none at 4.73 Å and half at 6.57 Å", "energy_meV_per_magnetic_atom": -14.3}, {"order": "spins opposed in none of the Yb–Yb pairs at 3.85 Å, all at 4.73 Å and all at 6.57 Å", "energy_meV_per_magnetic_atom": -4.9}, {"order": "parallel spins", "energy_meV_per_magnetic_atom": 0}]}, "ground_state": {"method": "r²SCAN", "program": "our DFT code", "energy_above_hull_meV_per_atom": 26}, "notes_on_the_results": {"notes": ["By their coarse meshes of k-points, the list's energies can be several meV off.", "Spins are opposed in all of the Yb–Yb pairs at 3.85 Å and in all at 4.73 Å. The spins form alternating (112) layers, 2.9 Å apart.", "This is the lowest state found from ten collinear starts. The list's distances and energies, per Yb, are from rougher runs with fewer k-points, on the structure relaxed from parallel spins. With the full k-points, and relaxed only where that promised a gain, this state lies 17.5 meV per Yb below parallel spins. Relaxing this order promised next to no gain, so its structure is the one to which the parallel start relaxed. The order that is lowest in the list ends 0.3 meV per Yb above this one. The list leaves out further states, from −3.1 up."]}}